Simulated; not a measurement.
{"formula": "YbAl2", "space_group": "Fd-3m", "property": "relaxed structure and ground state", "method": {"name": "PBEsol", "program": "dft", "in_general": "The crystal is relaxed with density functional theory in a plane-wave PAW code, using PBEsol, a GGA functional, with spin. DFT starts from a learned potential's guess (PET-MAD or PET-OMat) where that lies near the starting structure, and from the starting structure too where the guess goes far. A few collinear magnetic orders are tried wherever a moment survives, and the relaxation keeps the starting symmetry unless such an order lowers it. All this is at 0 K, for perfectly ordered crystals, without zero-point energy, spin–orbit coupling, a Hubbard U or long-range dispersion forces.", "caveats": ["PBEsol puts Yb's filled 4f levels too high, which narrows the gap of a compound of divalent Yb or closes it, and its volume can be 10% too small."]}, "notes": ["PBEsol puts Yb's filled 4f levels too high, which narrows the gap of a compound of divalent Yb or closes it, and its volume can be 10% too small."], "values": {"volume_Å3_per_atom": 19.68, "density_g_per_cm3": 6.39, "formation_energy_eV_per_atom": -0.439, "band_gap_eV": 0.0, "magnetic_order": "none"}, "structure": {"origin_choice": 2, "cell": {"a": 7.788}, "sites": [["Yb", "8a", 0.125, 0.125, 0.125], ["Al", "16d", 0.5, 0.5, 0.5]], "relaxed_in": "PBEsol", "starting_structure": "a calculated one from the Materials Project", "before_relaxation": {"space_group": "Fd-3m", "origin_choice": 2, "cell": {"a": 7.973}, "sites": [["Yb", "8a", 0.125, 0.125, 0.125], ["Al", "16d", 0.5, 0.5, 0.5]]}}, "notes_on_the_results": {"notes": ["Relaxed YbAl₂: space group Fd-3m, 6 atoms in the primitive cell, 19.68 Å³ per atom, 6.39 g/cm³", "Neighbours: Yb has 12 Al at 3.23 Å and 4 Yb at 3.37 Å. Al has 6 Al at 2.75 Å and 6 Yb at 3.23 Å [icosahedron].", "Formation energy: −0.439 eV per atom, from fcc Yb (space group Fm-3m) and fcc Al (space group Fm-3m).", "Magnetism: no moments. No lower state came from starting with parallel or opposed spins.", "Band gap (PBEsol): none, so it is a metal. The density of states at the Fermi level, averaged over about 0.1 eV, is 0.90 per eV per atom."]}, "run_times": {"this_calculation": ["PBEsol single point, 12 runs: from 2 s (6 atoms, 8×8×8 k-mesh, light settings) to 42 s (12 atoms, 256 k-points, spin-polarised, light settings) on 4 vCPUs, summing to 2.6 min.", "PBEsol relaxation (6 atoms, 7×7×7 k-mesh, 5 steps): 7 s on 4 vCPUs (AMD EPYC).", "PBEsol single point with band energies (6 atoms, 7×7×7 k-mesh, bands at 72 k-points): 3 s on 4 vCPUs (AMD EPYC).", "Together these used 11 vCPU-minutes."]}}